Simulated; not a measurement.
{"formula": "MnIn3Br5", "space_group": "I4/mcm", "property": "magnetocrystalline anisotropy and orbital moments", "method": {"name": "r²SCAN with spin–orbit coupling, in the projected form, by second variation", "program": "dft", "known_error": "On insulators with first-row d³ or high-spin d⁵ ions in our tests, it missed the measured anisotropy by up to 0.35 meV per magnetic atom. On eight of those in the DFT code, second variation missed by up to 0.13 meV, which was half of that crystal's measured value, and gave the wrong sign for one with a tiny anisotropy. r²SCAN has no unique form for spins that can tilt. On 60 random magnets with small cells, in the DFT code but with older PAW data and coarser k-meshes, the spin–orbit part in its multicollinear form, which we trust less, differed from the projected form's by a median of 21%, and had the other sign for 6. In the projected form, second variation came within 10% of self-consistent runs for 56 of the 58 of those that had both."}, "notes": ["The anisotropy is for 0 K, and includes the dipolar energy. We haven't tested the orbital moments against measurements.", "An element's sites are numbered as they come in the structure.", "The remaining notes are on the crystal's structure and ground state.", "In our tests on five chlorides and bromides, the gap in r²SCAN with a U was up to 1.5 eV too narrow.", "r²SCAN+U+rVV10 can choose the wrong magnetic order, or give one to a crystal that really has none."], "caution": "Some of these results are doubtful; see the notes after them.", "values": {"anisotropy_constant_MJ_per_m3": -0.047, "anisotropy_energy_meV_per_magnetic_atom": -0.081, "easy_plane_at_right_angles_to": "c", "direction_is_clear_of_the_known_error": false, "orbital_moments_μB": {"spins along c": {"Mn": 0.012}, "spins along a": {"Mn": 0.015}}}, "structure": {"cell": {"a": 8.257, "c": 16.106}, "sites": [["Mn", "4b", 0, 0.5, 0.25], ["In", "4a", 0, 0, 0.25], ["In", "8h", 0.1458, 0.6458, 0], ["Br", "4c", 0, 0, 0], ["Br", "16l", 0.1672, 0.6672, 0.3483]], "relaxed_in": "r²SCAN+U+rVV10 (U = 1.7 eV on Mn)", "starting_structure": "a calculated one from the Alexandria database"}, "ground_state": {"method": "r²SCAN+U+rVV10", "program": "dft", "energy_above_hull_meV_per_atom": 41, "magnetic_order": "antiferromagnetic"}, "notes_on_the_results": {"notes": ["In the calculated order, spins are opposed in all of the Mn–Mn pairs at 5.84 Å and in all at 8.05 Å. The real crystal's pattern can be another.", "Spin–orbit coupling is added to the collinear state by second variation. In r²SCAN the spin moments within atomic spheres are Mn ±4.35, Br2 ±0.03 μB. This calculation leaves out the U, so its moments and gap differ from the ground state's. Without spin–orbit coupling, and on a rough k-mesh, the gap is about 1.9 eV.", "The spins come out lying in the plane at right angles to c. Along c they cost 0.081 meV per magnetic atom more, so K = −0.047 MJ/m³. In our tests on insulators semilocal functionals have missed by as much as this K, so which direction is easiest is in some doubt.", "In meV per magnetic atom, the energy along a less that along c is made of −0.092 from spin–orbit coupling in second variation and +0.011 from the dipolar fields between the atoms (without a sample's shape). Half the change in each element's spin–orbit energy is Mn −0.035, In +0.002, Br −0.058. That splits what two elements cause together equally between them, and would add up to the first part if second order were exact.", "Orbital moments are means over a site's atoms, projected on orthogonalised (Löwdin) atomic orbitals, in second variation, and positive where parallel to the atom's spin.", "The dipolar part is summed over the spin density of the run without spin–orbit coupling. It leaves out each atom's field on itself, taking an atom to be all the points that lie nearest to it. With touching spheres as the atoms, it would be +0.008 meV per magnetic atom, in place of +0.011.", "In its projected form, r²SCAN sees the spin density only along the direction that is being tested, so a tilt of the spins away from that direction has no exchange field.", "The finest k-mesh has 128 points, with a smearing of 0.05 eV. The directions are compared by their free energies at that smearing. The PAW data and the cutoff, of 528 eV, are the defaults of the DFT code."]}, "run_times": {"this_property": ["r²SCAN single point (18 atoms, 16 k-points, spin-polarised): 9 s on 8 vCPUs (Intel Xeon).", "NumPy and SciPy, dipolar sum over the spin density: 14 s on 8 vCPUs (Intel Xeon).", "r²SCAN single point with force-theorem magnetic anisotropy, continued from the converged state, 2 runs (18 atoms, 16 k-points, spin-polarised): 50 s and 78 s (128-point k-mesh for the non-self-consistent bands) on 8 vCPUs (Intel Xeon).", "Together these used 20 vCPU-minutes."]}}